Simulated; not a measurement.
{"material": "amorphous B₂Hf₂O₇ on 4H-SiC", "family": "amorphous insulators on GaN and silicon carbide", "design": {"channel": "4H-SiC", "host": "Hf", "guest": "B", "share": 0.5, "nitrogen": 0}, "what": "one cell of amorphous B₂Hf₂O₇", "formula": "Hf20B20O70", "method": "Quenched from the melt with the learned potential PET-MAD, which also gave the vibrations, and relaxed with its cell in r²SCAN (our DFT code). The gap with vibrations is from one snapshot, so its difference from the gap at rest is noisy. A gap is at Γ. It passes over one filled level for every 20 anions, and up to as many empty ones that are spread over fewer than ten atoms. The optical permittivity is from r²SCAN in VASP.", "check_against_measurements": {"summary": "Barriers for holes were compared with 18 photoemission values from three groups, mostly of simple oxides on GaN. A change of insulator within one group's values was 0.63 eV off, against 1.03 eV for predicting no change, but among the metal oxides alone it was hardly better than predicting no change. Barriers for electrons failed the same check (1.6 eV off, no better than no change), and oxynitrides, the interface's own dipole and the other properties are unchecked.", "properties": {"barrier for holes": {"bar": "missed, with an error in a change of 0.63 eV, where 0.5 was allowed and predicting no change gives 1.03", "least_change_taken_as_resolved": "0.65 eV"}}, "failed": {"barrier for electrons": "an error in a change of 1.63 eV, against a bar of 0.50 and 1.60 for predicting no change"}}, "known_limit": "Against 12 measured cases on GaN and SiC, ten of this method's conduction edges were within about 0.8 eV, as often high as low. MgO's was about 3 eV too low, and that of an oxide of Al and Ti 1.5 eV too high. So a change in the barrier for electrons between insulators was no better than predicting none.", "caveats": ["By our own rule, a cell is partly crystallised if its cations' strongest Bragg peak is over half a perfect crystal's. Glassy ones have 0.15 to 0.4 of it, and some lie between.", "The hybrid's gaps of these glasses can miss those of real films by about 2 eV either way. Silica's is 9.9 eV against a measured 8.9 (Afanas'ev and Stesmans, 2000), and MgO's barriers on GaN are 2.3 eV for holes and 0.1 for electrons, against a measured 1.2 and 2.8 (Supardan and colleagues, 2019)."], "quench_ps": 13.8, "partly_crystallised": false, "density_g_cm3": 5.319, "optical_permittivity_zz": 2.971, "gap_ev": {"r2scan": 4.999, "hse06": 6.105, "dielectric_dependent_pbe0": 7.705, "dielectric_dependent_pbe0_with_vibrations": 7.48}, "cations": {"B": {"anions_around": 3.05, "median_bond_angstrom": 1.374}, "Hf": {"anions_around": 6.0, "median_bond_angstrom": 2.09}}, "largest_force_left_ev_angstrom": 0.016, "structure_from_learned_potential": {"lattice_angstrom": [[11.58, 0.0, 0.0], [0.0, 11.58, 0.0], [0.0, 0.0, 11.58]], "sites_fractional": [["B", 0.9831, 0.3865, 0.5763], ["O", 0.0684, 0.2709, 0.0354], ["O", 0.6863, 0.9958, 0.3895], ["Hf", 0.4676, 0.2139, 0.4337], ["O", 0.2125, 0.5975, 0.7741], ["Hf", 0.7786, 0.0645, 0.7699], ["O", 0.4795, 0.1023, 0.5747], ["O", 0.3451, 0.4635, 0.0774], ["Hf", 0.7792, 0.5896, 0.7861], ["O", 0.9292, 0.6531, 0.3609], ["O", 0.6072, 0.4795, 0.4784], ["O", 0.343, 0.3793, 0.8336], ["O", 0.4736, 0.9374, 0.7092], ["Hf", 0.0489, 0.5446, 0.7973], ["O", 0.589, 0.6733, 0.6394], ["B", 0.5345, 0.9653, 0.808], ["O", 0.3214, 0.3028, 0.3074], ["Hf", 0.761, 0.1614, 0.3799], ["O", 0.2483, 0.4164, 0.6248], ["O", 0.7874, 0.7225, 0.0834], ["Hf", 0.03, 0.2078, 0.2104], ["O", 0.2491, 0.1985, 0.9617], ["O", 0.361, 0.7477, 0.6376], ["Hf", 0.9528, 0.6573, 0.5511], ["O", 0.4776, 0.3582, 0.5728], ["B", 0.9524, 0.762, 0.324], ["O", 0.9004, 0.5209, 0.901], ["B", 0.9938, 0.9197, 0.3086], ["O", 0.6075, 0.3597, 0.1121], ["Hf", 0.2677, 0.5828, 0.6053], ["O", 0.5363, 0.8734, 0.8826], ["O", 0.0244, 0.3929, 0.2134], ["Hf", 0.0352, 0.1273, 0.486], ["B", 0.9125, 0.0693, 0.0122], ["Hf", 0.3434, 0.2905, 0.6879], ["O", 0.0251, 0.0303, 0.3215], ["B", 0.7951, 0.608, 0.1007], ["B", 0.4929, 0.467, 0.5197], ["O", 0.9951, 0.4353, 0.6828], ["O", 0.4133, 0.546, 0.5134], ["O", 0.6854, 0.147, 0.2224], ["O", 0.6525, 0.2389, 0.4846], ["B", 0.3655, 0.1855, 0.9817], ["O", 0.5233, 0.2503, 0.7536], ["O", 0.8871, 0.5506, 0.1515], ["Hf", 0.9784, 0.4289, 0.0425], ["B", 0.414, 0.7599, 0.334], ["O", 0.1346, 0.2245, 0.3664], ["O", 0.5363, 0.3548, 0.3338], ["O", 0.2998, 0.2233, 0.4892], ["B", 0.3688, 0.8095, 0.535], ["B", 0.2482, 0.2538, 0.3863], ["O", 0.4798, 0.851, 0.3045], ["B", 0.6239, 0.4741, 0.1178], ["O", 0.734, 0.9415, 0.6614], ["O", 0.9442, 0.6651, 0.735], ["B", 0.6268, 0.4219, 0.3746], ["O", 0.4298, 0.1406, 0.8951], ["O", 0.9423, 0.0249, 0.7697], ["O", 0.4682, 0.1052, 0.3092], ["O", 0.0564, 0.8162, 0.2935], ["Hf", 0.576, 0.9849, 0.259], ["Hf", 0.9006, 0.4559, 0.3179], ["O", 0.7799, 0.6225, 0.6042], ["O", 0.7707, 0.2117, 0.6957], ["O", 0.909, 0.1117, 0.1223], ["O", 0.7305, 0.4355, 0.3211], ["O", 0.1195, 0.6296, 0.5469], ["Hf", 0.4291, 0.3561, 0.1771], ["B", 0.6829, 0.685, 0.5693], ["O", 0.9462, 0.4617, 0.4875], ["O", 0.4144, 0.219, 0.0833], ["O", 0.6218, 0.2247, 0.9324], ["O", 0.6974, 0.4513, 0.7409], ["O", 0.3481, 0.7518, 0.434], ["Hf", 0.4977, 0.7385, 0.7639], ["O", 0.1415, 0.013, 0.8062], ["B", 0.4875, 0.6371, 0.1806], ["B", 0.0308, 0.0178, 0.8446], ["O", 0.8698, 0.0716, 0.4887], ["B", 0.1686, 0.2027, 0.0452], ["O", 0.8429, 0.329, 0.0498], ["B", 0.5405, 0.1791, 0.8575], ["O", 0.8087, 0.083, 0.9528], ["O", 0.6001, 0.0604, 0.8183], ["O", 0.1231, 0.0438, 0.6001], ["O", 0.1215, 0.4969, 0.9536], ["Hf", 0.7242, 0.213, 0.0635], ["O", 0.0017, 0.2738, 0.5615], ["O", 0.9358, 0.8208, 0.5387], ["Hf", 0.6469, 0.316, 0.6549], ["O", 0.4131, 0.6606, 0.2679], ["O", 0.7033, 0.5396, 0.0628], ["O", 0.8965, 0.2624, 0.3341], ["O", 0.2541, 0.1519, 0.713], ["Hf", 0.6397, 0.7907, 0.0182], ["O", 0.6335, 0.9347, 0.1041], ["O", 0.5166, 0.7099, 0.0952], ["B", 0.1733, 0.0689, 0.705], ["O", 0.4229, 0.6276, 0.8604], ["O", 0.67, 0.7019, 0.8579], ["B", 0.4501, 0.9951, 0.6025], ["O", 0.1757, 0.1456, 0.1471], ["O", 0.8812, 0.8653, 0.3245], ["O", 0.0103, 0.024, 0.9635], ["Hf", 0.3034, 0.5123, 0.9183], ["O", 0.3945, 0.9241, 0.5268], ["O", 0.691, 0.7625, 0.4835], ["Hf", 0.7897, 0.9044, 0.5059], ["O", 0.5364, 0.5271, 0.1845]]}, "structure_after_r2scan": {"lattice_angstrom": [[11.672, 0.074, -0.013], [0.074, 11.241, 0.089], [-0.013, 0.089, 11.675]], "sites_fractional": [["B", 0.9859, 0.3851, 0.5748], ["O", 0.0705, 0.2644, 0.0349], ["O", 0.6854, 0.9975, 0.393], ["Hf", 0.4657, 0.2209, 0.4361], ["O", 0.2103, 0.6013, 0.774], ["Hf", 0.7801, 0.0577, 0.7686], ["O", 0.4715, 0.1189, 0.589], ["O", 0.3475, 0.467, 0.0759], ["Hf", 0.7808, 0.5962, 0.7861], ["O", 0.925, 0.6463, 0.3585], ["O", 0.6071, 0.4855, 0.4816], ["O", 0.3375, 0.3711, 0.8393], ["O", 0.4673, 0.9441, 0.7153], ["Hf", 0.0491, 0.5474, 0.7977], ["O", 0.5931, 0.6729, 0.6417], ["B", 0.5285, 0.9706, 0.8136], ["O", 0.3171, 0.3071, 0.3021], ["Hf", 0.7608, 0.165, 0.3839], ["O", 0.2556, 0.4152, 0.6307], ["O", 0.788, 0.7308, 0.0799], ["Hf", 0.0298, 0.1998, 0.2089], ["O", 0.2491, 0.1829, 0.9634], ["O", 0.3641, 0.7529, 0.635], ["Hf", 0.9559, 0.6489, 0.5512], ["O", 0.4789, 0.3622, 0.5768], ["B", 0.9466, 0.7574, 0.3192], ["O", 0.9018, 0.5237, 0.8998], ["B", 0.987, 0.9165, 0.3027], ["O", 0.6098, 0.3586, 0.1169], ["Hf", 0.2686, 0.5862, 0.6071], ["O", 0.5264, 0.8762, 0.8883], ["O", 0.0238, 0.3901, 0.2107], ["Hf", 0.0359, 0.1226, 0.4844], ["B", 0.9142, 0.06, 0.0084], ["Hf", 0.35, 0.2831, 0.6935], ["O", 0.0201, 0.0286, 0.3193], ["B", 0.7935, 0.6128, 0.0999], ["B", 0.4929, 0.4732, 0.5217], ["O", 0.9968, 0.4433, 0.676], ["O", 0.412, 0.5531, 0.5119], ["O", 0.6912, 0.1492, 0.2261], ["O", 0.6519, 0.2404, 0.4878], ["B", 0.3656, 0.18, 0.9804], ["O", 0.5298, 0.2592, 0.7615], ["O", 0.8848, 0.551, 0.1489], ["Hf", 0.9793, 0.428, 0.0411], ["B", 0.414, 0.7656, 0.3345], ["O", 0.1347, 0.2205, 0.3636], ["O", 0.533, 0.3634, 0.3387], ["O", 0.2984, 0.2264, 0.4846], ["B", 0.3724, 0.8175, 0.5332], ["B", 0.2467, 0.254, 0.3816], ["O", 0.4873, 0.8532, 0.3073], ["B", 0.6219, 0.4767, 0.1209], ["O", 0.7356, 0.9319, 0.6621], ["O", 0.9453, 0.6713, 0.7327], ["B", 0.626, 0.4268, 0.3787], ["O", 0.4318, 0.1388, 0.8925], ["O", 0.9434, 0.0191, 0.7678], ["O", 0.4727, 0.1141, 0.3103], ["O", 0.0483, 0.8107, 0.2831], ["Hf", 0.5796, 0.9906, 0.2595], ["Hf", 0.9002, 0.4546, 0.3145], ["O", 0.783, 0.6188, 0.6048], ["O", 0.77, 0.2108, 0.6963], ["O", 0.9098, 0.1018, 0.1181], ["O", 0.7297, 0.4348, 0.3262], ["O", 0.1224, 0.6288, 0.5426], ["Hf", 0.4299, 0.3553, 0.1762], ["B", 0.6844, 0.6806, 0.5687], ["O", 0.9475, 0.4576, 0.4832], ["O", 0.4125, 0.2179, 0.08], ["O", 0.6201, 0.2219, 0.9419], ["O", 0.7011, 0.4533, 0.7475], ["O", 0.3467, 0.7634, 0.4323], ["Hf", 0.4999, 0.7405, 0.7634], ["O", 0.1412, 0.0034, 0.8037], ["B", 0.4817, 0.6429, 0.1803], ["B", 0.0315, 0.0097, 0.8421], ["O", 0.8703, 0.0703, 0.4906], ["B", 0.1691, 0.191, 0.0462], ["O", 0.8452, 0.3259, 0.0481], ["B", 0.5443, 0.1812, 0.8617], ["O", 0.8108, 0.0752, 0.9495], ["O", 0.6037, 0.0606, 0.8183], ["O", 0.1241, 0.0352, 0.5981], ["O", 0.1216, 0.4952, 0.9524], ["Hf", 0.7287, 0.2066, 0.0648], ["O", 0.0068, 0.2688, 0.5663], ["O", 0.9375, 0.8166, 0.5288], ["Hf", 0.6479, 0.3215, 0.6566], ["O", 0.407, 0.6664, 0.2665], ["O", 0.6989, 0.5467, 0.0667], ["O", 0.8999, 0.2596, 0.335], ["O", 0.2538, 0.1444, 0.7102], ["Hf", 0.6355, 0.7962, 0.0186], ["O", 0.6322, 0.9445, 0.1026], ["O", 0.5103, 0.7181, 0.0949], ["B", 0.1731, 0.0607, 0.7024], ["O", 0.424, 0.6227, 0.8516], ["O", 0.6698, 0.7099, 0.8582], ["B", 0.4473, 0.0048, 0.61], ["O", 0.1748, 0.1323, 0.1486], ["O", 0.8757, 0.8643, 0.3206], ["O", 0.0116, 0.0141, 0.9602], ["Hf", 0.3015, 0.5117, 0.9167], ["O", 0.4032, 0.9344, 0.5275], ["O", 0.6904, 0.7574, 0.4796], ["Hf", 0.789, 0.9005, 0.5058], ["O", 0.5337, 0.5303, 0.1855]]}, "run_times": ["r²SCAN and HSE06 on the channel's crystal in our DFT code (8 atoms): 8 s on 16 vCPUs (Intel Xeon).", "melt, quench and vibrations of the glass with PET-MAD, 6 runs (110 atoms): 899 to 1,088 s each on 4 vCPUs (Intel Xeon).", "r²SCAN relaxation of the glass in our DFT code, 6 runs (110 atoms): 247 to 1,365 s each on 16 vCPUs (AMD EPYC, Intel Xeon).", "levels of the glass in our DFT code, once with HSE06 and twice with dielectric-dependent PBE0, 6 runs (110 atoms): 320 to 625 s each on 16 vCPUs (AMD EPYC, Intel Xeon).", "melt and quench of the insulator on the channel with PET-MAD, 10 runs (279 atoms): 681 to 1,818 s each on 16 vCPUs (AMD EPYC, Intel Xeon).", "r²SCAN relaxation of the stack in our DFT code, 10 runs (375 atoms): 219 to 516 s each on 16 vCPUs (AMD EPYC)."]}